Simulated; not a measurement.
{"formula": "FeCrIrO6", "space_group": "P-31c", "property": "Mössbauer parameters", "of": {"nucleus": "193Ir"}, "method": {"name": "r²SCAN", "program": "dft", "known_error": "These runs use the DFT code's usual PAW data, as the ground state did."}, "notes": ["The hyperfine field rests on the calculated magnetic order, leaves out its orbital and dipolar parts, which can be as large, and isn't given as a value. It has hardly been tested at this nucleus, and may be several times off.", "Spin–orbit coupling is left out, which can move the gradients at and beside Ir. In our tests it moved some heavy elements' by next to nothing, and Bi's in Bi₂Se₃ by over half.", "The gradients are those of the magnetic state, whose order, uneven filling of the orbitals or slight distortion can give a site a gradient or an asymmetry that the structure's symmetry forbids.", "The gradient at Ir depends on how its open d shell is filled, which spin–orbit coupling, left out here, can change. In our tests on four salts of Fe with nearly degenerate d orbitals, the splittings were mostly 1.6 to 3 times too large.", "The line was fitted to shifts from −2.26 to +0.26 mm/s, so one outside that range may be further off.", "The remaining notes are on the crystal's structure and ground state.", "The magnetic orders were compared without spin–orbit coupling, which is strong on Ir, and can change which is lowest.", "r²SCAN+U can choose the wrong magnetic order, or give one to a crystal that really has none."], "caution": "The crystal's structure or ground state is in some doubt; see the notes after the results.", "values": {"sites": {"Ir": {"isomer_shift_mm_per_s": 0.36, "quadrupole_splitting_mm_per_s": 0.6, "Vzz_1e21_V_per_m2": 3.92, "asymmetry": 0, "Vzz_axis": "along c", "contact_hyperfine_field_T": null}}}, "structure": {"cell": {"a": 4.92, "c": 8.798}, "sites": [["Fe", "2b", 0, 0, 0], ["Cr", "2c", "1/3", "2/3", 0.25], ["Ir", "2d", "2/3", "1/3", 0.25], ["O", "12i", 0.0012, 0.3429, 0.6285]], "relaxed_in": "r²SCAN+U (U = 2.5 eV on Fe and 1 eV on Cr)", "starting_structure": "a calculated one from the Alexandria database"}, "ground_state": {"method": "r²SCAN+U", "program": "dft", "energy_above_hull_meV_per_atom": 90, "magnetic_order": "ferrimagnetic"}, "notes_on_the_results": {"notes": ["The parameters are for atoms at rest. Velocities are for the γ ray of 73 keV. They are calculated without the U, on the structure and in the magnetic order that r²SCAN+U gave. The splitting has the sign of eQVzz, for the ground level's tabulated quadrupole moment Q of +751 mb (Stone, IAEA, INDC(NDS)-0833, 2021).", "At Ir the calculation gives a contact hyperfine field of +94.6 T, counted as positive along the crystal's net spin moment.", "By Löwdin's projections in the DFT code, Ir's d orbitals hold 6.70 electrons, and dxy + dx²−y² − (dxz + dyz)/2 − dz² is +0.01, with z along the axis of Vzz. These counts move charge from anions to cations, so they compare only between sites with like neighbours, and to about 0.03 electron. A positive imbalance makes Vzz more positive, but uneven p orbitals, which aren't counted, often outweigh it.", "The isomer shift is against Ir metal, from the density at the nucleus by a straight line that is fitted to the measured shifts of 7 sites. So few sites make the known error itself unsure, and five of them are complex ions, which we calculated in salts of our own choice.", "The remaining notes are on the crystal's structure and ground state.", "The Cr ions lie on a symmetry axis and, by a rough count from the net moment, may have their d level partly filled, and no run started from a Jahn–Teller distortion that alternates from ion to ion. So r²SCAN+U could have missed a gap that needs such a distortion, or an order of the orbitals or charges.", "The electrons with a U may settle in several states, and this is the lowest that a search found in this cell.", "The crystal comes out as a metal with its U, which suits insulators: a U favours moments, and an order of charges or orbitals that would open a gap can be missed.", "Spin–orbit coupling takes the ground state's density of states at the Fermi level from 0.11 to 0.16 per eV per atom."]}, "run_times": {"this_property": ["r²SCAN single point with electric field gradients (18 atoms, 1,296 k-points, spin-polarised): 92 s on 16 vCPUs (Intel Xeon).", "r²SCAN single point with electric field gradients on a coarser k-mesh as a check (18 atoms, 600 k-points, spin-polarised): 3.3 min on 4 vCPUs (Intel Xeon).", "r²SCAN single point (18 atoms, 75 k-points, spin-polarised): 24 s on 4 vCPUs (AMD EPYC).", "r²SCAN single point, 2 runs (18 atoms, 600 k-points, spin-polarised): 33 to 43 s each on 16 vCPUs (AMD EPYC).", "Together these used 60 vCPU-minutes."]}}